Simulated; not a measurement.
{"formula": "Nd5Ir2", "space_group": "C2/c", "property": "phonon-limited electrical resistivity", "method": {"name": "Harmonic phonons and their coupling to the electrons by linear response in r²SCAN, without spin–orbit coupling, and then the Boltzmann equation, whose result our own script scales to the converged plasma energy", "program": "our DFT code", "known_error": "In our tests it gave 0.35 to 1.6 times the measured resistivities of 37 compounds, and typically 0.85 times, but no crystal in those tests has 4f moments."}, "notes": ["The mesh of phonons stands for a supercell 13 Å wide. The electrons' smearing of 0.4 eV, with which the phonons were calculated, can hide a weak charge-density wave. For the sums over the Fermi surface, the phonons and their coupling were interpolated onto a much denser mesh.", "The resistivity that is given without an axis is the inverse of the conductivity's mean over directions, the mean free path is a mean too, and the plasma energy a root mean square.", "The mean free path isn't scaled to the converged plasma energy, and its convergence with the mesh for the Fermi surface wasn't checked. With an eighth of the points on the mesh for the Fermi surface, the resistivity comes out within 1%, and the wire's differs by under 1%. The full mesh's density of states is within 3% of the converged one. The phonons' own mesh wasn't refined. At q = (0.5, 0.5, 0), q = (0.5, 0.5, −0.5), q = (1, 0, 0) and q = (1, 0, −0.5) in the reciprocal axes of the cell that is given, where a distortion would double the primitive cell, the phonons are merely interpolated, so an instability there could be missed.", "The 4f moments of Nd, which would scatter the carriers too, are left out. Spin–orbit coupling is left out, which may matter with Ir.", "In our tests on 20 superconductors, λ in r²SCAN was typically 1.5 times the value inferred from experiment.", "The remaining notes are on the crystal's structure and ground state.", "Nd is calculated as trivalent, with its 4f electrons held in the core, so their moment and levels are left out. Its PAW file is pslibrary's, regenerated with an added f projector that was set by agreement with VASP.", "The ground state's values with spin–orbit coupling are our DFT code's without it, plus the changes that VASP finds in r²SCAN, since our DFT code can't add it with our PAW files that hold 4f electrons in the core."], "values": {"resistivity_300K_microohm_cm": 210, "principal_resistivity_300K_microohm_cm": [200, 210, 230], "directions_of_principal_resistivity": ["at 7° to c", "along b", "at 1° to a"], "resistivity_rise_300K_percent_per_K": 0.34, "resistivity_77K_microohm_cm": 48, "resistivity_of_8nm_wire_along_best_of_three_axes_300K_microohm_cm": 220, "current_weighted_mean_free_path_300K_nm": 1.4, "drude_lifetime_300K_fs": 5.1, "electronic_thermal_conductivity_by_wiedemann_franz_300K_W_per_m_K": 3.5, "plasma_energy_eV": 2.1, "principal_plasma_energy_eV": [2.0, 2.1, 2.2], "directions_of_principal_plasma_energy": ["along a", "along b", "at 7° to c"], "root_mean_square_fermi_speed_1e6_m_per_s": 0.23, "states_of_both_spins_at_fermi_level_per_eV_per_atom": 0.92, "electron_phonon_coupling_lambda": 0.76, "transport_electron_phonon_coupling": 0.75, "phonon_energy_below_which_half_of_the_transport_coupling_lies_meV": 7.2, "phonon_energy_below_which_half_of_the_resistivity_at_77K_lies_meV": 6.8}, "structure": {"cell": {"a": 16.611, "b": 6.717, "c": 7.308, "beta": 96.41}, "sites": [["Nd", "4e", 0, 0.0676, 0.25], ["Nd", "8f", 0.0925, 0.3891, 0.9167], ["Nd", "8f", 0.2175, 0.0666, 0.319], ["Ir", "8f", 0.1113, 0.2115, 0.5743]], "relaxed_in": "r²SCAN", "starting_structure": "a calculated one from the Materials Project"}, "ground_state": {"method": "r²SCAN", "program": "our DFT code", "energy_above_hull_meV_per_atom": 0, "magnetic_order_without_4f_moments": "none"}, "notes_on_the_results": {"notes": ["In μΩ cm, the resistivity is 1207 times the transport coupling, λ_tr, over the square of the plasma energy in eV, times 0.99 for how fully 300 K excites the phonons, and times 1.07 for the rest: the current favours the states that scatter least, and the bands change within kT of the Fermi level. The rise with temperature and the value at 77 K are by Ziman's formula, which at 77 K lay 10 to 80% above the full Boltzmann equation in our tests.", "The mean free path is so short that a real crystal's resistivity would begin to saturate, below the value given. The wire is a square one along the best of three directions at right angles, whose walls scatter every electron diffusely. Wires in other directions may differ: in our two tests on cubic metals, they gave up to 7% more in NiAl, and about twice as much in ReO₃."]}, "run_times": {"this_property": ["Our DFT code, r²SCAN single point (14 atoms, 30 k-points): 22 s on 4 vCPUs (Intel Xeon).", "Our DFT code, r²SCAN single point (14 atoms, 240 k-points): 47 s on 16 vCPUs (Intel Xeon).", "Our DFT code, r²SCAN relaxation (14 atoms, 100 k-points, 2 steps): 15 s on 16 vCPUs (Intel Xeon).", "Our DFT code, r²SCAN DFPT electron–phonon coupling with its ground state, Boltzmann resistivity and Eliashberg equations (14 atoms, 162 k-points, 6-point q-mesh, 3,072-point fine k- and q-mesh): 89 min on 60 vCPUs (Intel Xeon).", "Together these used 90 vCPU-hours."]}}